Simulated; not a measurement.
{"formula": "ZnMn2Cl6", "space_group": "C2/c", "property": "magnetic ordering temperature, exchange couplings and magnons", "method": {"name": "r²SCAN+U+rVV10 (U = 1.7 eV on Mn) fit to collinear orders' energies, with a classical Monte Carlo", "program": "The DFT code and UppASD 6.0.2", "known_error": "On oxides and fluorides with a U it was mostly too low, and came within a quarter of the measured ordering temperature for 7 of 9 in our first test but only 1 of 11 in a second, where it gave 0.1 to 2 times the measured one, and it was far too high for a ferromagnetic iodide."}, "notes": ["These values belong to the calculated collinear order, which may well not be the real one, and another order would have others.", "The couplings are from the energies of collinear orders, with the relaxed crystal held. 20 runs were made, in cells of up to 36 atoms. The k-meshes have 16 to 36 points.", "The model leaves out anisotropy, which can hold a collinear order against a small gain.", "The Curie–Weiss temperature is much rougher than an ordering temperature, and can have the wrong sign where couplings compete.", "A coupling's neighbours are the number of such pairs that an atom of its first site has, on average.", "With the same couplings, quantum spins S would have mean-field and Curie–Weiss temperatures (S + 1)/S times as large as these classical ones.", "With a U the couplings and magnons may still be too strong. Classical spins order too low, which can hide that in the temperature.", "The remaining notes are on the crystal's structure and ground state.", "In our tests on five chlorides and bromides, the gap in r²SCAN with a U was up to 1.5 eV too narrow.", "r²SCAN+U+rVV10 can choose the wrong magnetic order, or give one to a crystal that really has none."], "caution": "Some of these results are doubtful; see the notes after them.", "structure": {"cell": {"a": 11.613, "b": 15.383, "c": 5.22, "beta": 118.17}, "sites": [["Zn", "4e", 0, 0.1679, 0.25], ["Mn", "8f", 0.1418, 0.4022, 0.159], ["Cl", "8f", 0.1274, 0.0788, 0.6261], ["Cl", "8f", 0.1285, 0.2467, 0.1199], ["Cl", "8f", 0.114, 0.422, 0.621]], "relaxed_in": "r²SCAN+U+rVV10 (U = 1.7 eV on Mn)", "starting_structure": "a calculated one from the Alexandria database"}, "values": {"neel_temperature_K": null, "mean_field_temperature_K": null, "curie_weiss_temperature_K": -37, "model_keeps_the_order": false, "magnon_bandwidth_meV": null, "mean_spins_with_what_they_induce_μB": {"Mn": 5.0}, "chief_couplings": [{"pair": "Mn–Mn", "distance_Å": 3.83, "neighbours": 1, "spins": "half opposed", "J_meV": 0.68}, {"pair": "Mn–Mn", "distance_Å": 3.98, "neighbours": 1, "spins": "half opposed", "J_meV": 0.54}, {"pair": "Mn–Mn", "distance_Å": 3.98, "neighbours": 2, "spins": "half opposed", "J_meV": 0.42}, {"pair": "Mn–Mn", "distance_Å": 4.18, "neighbours": 1, "spins": "opposed", "J_meV": -0.8}, {"pair": "Mn–Mn", "distance_Å": 5.22, "neighbours": 2, "spins": "opposed", "J_meV": -5.08}, {"pair": "Mn–Mn", "distance_Å": 5.7, "neighbours": 1, "spins": "opposed", "J_meV": -0.03}, {"pair": "Mn–Mn", "distance_Å": 6.61, "neighbours": 1, "spins": "parallel", "J_meV": -0.16}, {"pair": "Mn–Mn", "distance_Å": 6.94, "neighbours": 2, "spins": "half opposed", "J_meV": -0.21}, {"pair": "Mn–Mn", "distance_Å": 7.67, "neighbours": 1, "spins": "half opposed", "J_meV": -0.12}]}, "ground_state": {"method": "r²SCAN+U+rVV10", "program": "dft", "energy_above_hull_meV_per_atom": 48, "magnetic_order": "antiferromagnetic"}, "notes_on_the_results": {"notes": ["They are fitted to E = −Σ J e·e over pairs of unit vectors, so a positive J favours parallel spins. There are 10 couplings, out to 7.7 Å, which take in those of longer bonds. Of the couplings, 1 is too small to tell from none, and taken as none. The fit has no separate term for one bond within that reach, at 6.77 Å, so its coupling is either missing or taken in by others. The fit misses the energies by 0.03 meV per spin, where those energies span 12 meV per spin.", "All of one atom's couplings add up to: Mn +10.8 meV. In such a sum each counts as positive where it favours this order. In the model, parallel spins lie 10 meV per spin above this order, with the structure held.", "Cooled in UppASD, the model ends in a spiral or canted state, 0.22 meV per spin below this order. That gain is 3.9% of the cooled state's energy. In that state the Mn–Mn pairs at 3.98 Å that are parallel in this order have a mean cosine of −0.05, and the Mn–Mn pairs at 3.98 Å that are opposed in this order have a mean cosine of −0.05.", "In a classical Monte Carlo (UppASD) the cooled state orders at 15 K, against 44 K in mean field. Since that state isn't the collinear order that was calculated, neither of its temperatures is given as a value. Its couplings of over a twentieth of the strongest join the spins only into chains. The Monte Carlo's figure then rests on what little holds the order together, and on the shape of the sample that was simulated, so it isn't given as a value. Whether and where the real crystal orders would also depend on quantum fluctuations and on the anisotropy, which is left out.", "The remaining notes are on the crystal's structure and ground state.", "The crystal's relaxation moved far from the starting structure."]}, "run_times": {"this_property": ["r²SCAN+U+rVV10 single point, 20 runs (spin-polarised): from 10 s (36 atoms, 16 k-points) to 45 s (36 atoms, 18 k-points) on 16 vCPUs, summing to 8.1 min.", "UppASD, classical Heisenberg Monte Carlo temperature scan with the model's ground state (8 spins and 48 couplings per cell, supercells of some thousands of spins): 30 s on 16 vCPUs (AMD EPYC).", "Together these used 2.3 vCPU-hours."]}}